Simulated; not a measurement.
{"formula": "Au2PdAl", "space_group": "Fmmm", "property": "relaxed structure and formation energy", "method": {"name": "r²SCAN", "program": "our DFT code", "known_error": "On alloys and other crystals with few anions or none in our tests, it missed measured formation enthalpies by 0.05 eV per atom and volumes by 1.5% on average. Its competing phases and elements may have used any of our builds. Put on one zero, their energies agreed within 0.13 meV per atom in nine of ten, but about one magnetic run in fifty ended in another state."}, "notes": ["A learned potential took the relaxation's first steps, and DFT finished it. No distortion of lower symmetry was looked for, except any that an order of spins or orbitals brings, so the crystal may be unstable against one.", "The values with spin–orbit coupling rest on a further run, with no atom moved. All the others leave it out. In our tests on six compounds, our DFT code and VASP differed by 0.01 eV per atom on average in the coupling's effect on the formation energy.", "The hull is built from a list of measured and predicted phases of these elements, in the same method. Most of those were relaxed by a learned potential and then loosely by DFT, which in a few left the potential's cell as it was.", "In our tests the cohesive energies of 22 transition metals missed by 0.4 eV per atom on average, and a compound carries its elements' errors in proportion.", "The states at the Fermi level are averaged over about 0.1 eV.", "A label such as Au1 counts that element's sites, in the structure's order.", "The formation energy is relative to fcc Au, fcc Pd (ferromagnetic in r²SCAN, unlike the real metal; the moments lower that metal by about 10 meV per Pd atom) and fcc Al.", "Our list of phases has no other structure of this formula, so none was compared."], "values": {"formation_energy_eV_per_atom": -0.43, "energy_above_hull_meV_per_atom": 36, "cohesive_energy_eV_per_atom": 4.06, "band_gap_eV": 0.0, "states_at_fermi_level_per_eV_per_atom": 0.29, "unenhanced_sommerfeld_coefficient_mJ_per_K2_per_mol_of_atoms": 0.69, "density_g_per_cm3": 13.66, "volume_Å3_per_atom": 16.03, "magnetic_order": "none", "formation_energy_with_spin_orbit_eV_per_atom": -0.442, "band_gap_with_spin_orbit_eV": 0.0, "states_at_fermi_level_with_spin_orbit_per_eV_per_atom": 0.31, "dimensions_of_bonding": 3, "is_polar": false, "nearest_neighbours_Å": {"Pd–Al": 2.5, "Au–Al": 2.61}, "neighbours": {"Au1": "4 Al at 2.77 Å, 4 Pd at 2.89 Å and 4 Au at 2.92 Å [distorted cuboctahedron]", "Au2": "4 Al (2 at 2.61 and 2 at 3.14 Å), 4 Pd (2 at 2.84 and 2 at 2.87 Å) and 5 Au (1 at 2.91 and 4 at 2.92 Å)", "Pd": "2 Al at 2.50 Å (107° apart), 8 Au (2 at 2.84, 2 at 2.87 and 4 at 2.89 Å) and 1 Pd at 2.98 Å", "Al": "2 Pd at 2.50 Å and 8 Au (2 at 2.61, 4 at 2.77 and 2 at 3.14 Å)"}, "shortest_distances_of_other_pairs_Å": {"Al–Al": 3.87}, "lowest_mixture_of_other_formulas": [{"formula": "PdAuAl", "space_group": "P-62m", "share_of_atoms": 0.75, "formation_energy_eV_per_atom": -0.622, "structure_is_by_analogy": true}, {"formula": "Au", "share_of_atoms": 0.25}], "energy_above_that_mixture_meV_per_atom": 36}, "structure": {"cell": {"a": 7.741, "b": 7.933, "c": 8.354}, "sites": [["Au", "8f", 0.25, 0.25, 0.25], ["Au", "8g", 0.1882, 0, 0], ["Pd", "8h", 0, 0.3122, 0], ["Al", "8i", 0, 0, 0.2596]], "relaxed_in": "r²SCAN", "before_relaxation": {"source": "a calculated one from the Alexandria database", "space_group": "Fmmm", "cell": {"a": 7.918, "b": 7.928, "c": 8.383}, "sites": [["Au", "8f", 0.25, 0.25, 0.25], ["Au", "8g", 0.1913, 0, 0], ["Pd", "8h", 0, 0.3095, 0], ["Al", "8i", 0, 0, 0.2582]]}}, "notes_on_the_results": {"notes": ["The relaxed crystal is itself among the listed phases, one from Alexandria.", "No lower state came from starting with parallel spins."]}, "run_times": {"relaxation_and_ground_state": ["The learned potential PET-MAD, first guess at the structure, which DFT may not use (8 atoms): 17 s on 4 vCPUs (AMD EPYC).", "Our DFT code, r²SCAN single point, 5 runs (8 atoms): from 9 s (4×4×4 k-mesh, spin-polarised) to 18 s (9×9×9 k-mesh) on 4 vCPUs (AMD EPYC), summing to 62 s.", "Our DFT code, r²SCAN relaxation, 2 runs (8 atoms): 9 s (7×7×7 k-mesh, 6 steps) and 13 s (9×9×9 k-mesh, 5 steps) on 16 vCPUs (AMD EPYC).", "Our DFT code, r²SCAN single point with band energies (8 atoms, 7×7×7 k-mesh, bands at 280 k-points): 11 s on 16 vCPUs (AMD EPYC).", "Our DFT code, r²SCAN single point with density of states (8 atoms, 6×6×6 k-mesh, 12×12×12 k-mesh for the density of states): 8 s on 16 vCPUs (AMD EPYC).", "Our DFT code, r²SCAN+SOC single point with density of states (8 atoms, 6×6×6 k-mesh, 12×12×12 k-mesh for the density of states): 29 s on 16 vCPUs (AMD EPYC).", "Together these used 24 vCPU-minutes."]}}